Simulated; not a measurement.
{"material": "amorphous Ti₆₁La₃₉ oxide", "nominal_atomic_percent": {"La": 13.9, "O": 64.35, "Ti": 21.75}, "how_its_cells_were_made": "The learned potential PET-MAD-S 1.6 cooled 6 melts of about 101 atoms (starting temperature 3500 to 3900 K) at 77 to 230 K/ps, with its pressure corrected to DFT's, to 45% of their starting temperature, and then to 300 K in a few ps. VASP, in r²SCAN+rVV10 without spin, then relaxed each glass's atoms and volume at 0 K. Springs kept the hot anions from pairing. So fast a quench leaves more disorder than a real glass has, and the composition may really crystallise or unmix.", "cell": "Number 3 of 6. One cell's values scatter about the glass's.", "atoms_in_the_cell": {"La": 14, "O": 65, "Ti": 22}, "structure": {"method": "A learned potential's quench, last relaxed in r²SCAN+rVV10 by our DFT code.", "cubic_cell_side_angstrom": 10.996, "positions_angstrom": {"La": [[1.22, 5.79, 0.04], [9.17, 7.45, 9.98], [4.79, 7.71, 10.93], [4.53, 10.97, 2.52], [0.67, 9.34, 1.25], [6.19, 1.83, 10.48], [10.07, 6.88, 3.32], [0.05, 1.47, 3.21], [6.43, 7.52, 3.59], [4.46, 8.8, 6.74], [3.85, 4.41, 8.81], [4.38, 4.06, 2.0], [8.61, 1.41, 7.42], [1.08, 6.72, 7.12]], "O": [[8.77, 0.98, 3.15], [3.74, 0.81, 5.64], [7.64, 0.28, 9.48], [10.3, 2.01, 9.31], [8.4, 5.92, 8.05], [5.45, 2.05, 1.83], [8.51, 2.14, 0.73], [2.84, 3.8, 0.2], [7.22, 9.04, 10.63], [4.42, 3.21, 4.26], [0.71, 5.24, 2.52], [4.28, 7.58, 4.68], [10.74, 9.77, 3.45], [6.03, 5.09, 7.86], [9.74, 3.37, 3.94], [5.78, 4.14, 10.42], [2.59, 4.63, 5.79], [7.81, 3.8, 6.16], [8.39, 8.96, 8.0], [4.38, 1.75, 8.99], [8.8, 4.91, 10.82], [0.24, 0.82, 0.71], [3.19, 5.68, 3.52], [0.09, 5.39, 5.26], [3.31, 6.29, 9.94], [0.99, 0.27, 5.12], [1.7, 10.13, 10.14], [5.42, 8.5, 8.81], [4.44, 3.08, 6.71], [8.81, 9.52, 1.85], [5.54, 6.08, 1.67], [10.63, 7.4, 0.91], [2.44, 9.6, 3.29], [8.69, 10.54, 5.62], [7.97, 3.12, 9.18], [5.95, 10.6, 7.43], [2.01, 9.22, 6.35], [2.01, 2.07, 7.0], [6.92, 6.42, 10.37], [4.67, 8.59, 2.27], [1.29, 4.32, 8.56], [6.76, 2.2, 4.2], [1.85, 1.65, 9.75], [6.44, 1.85, 6.81], [0.23, 6.91, 9.12], [9.94, 9.98, 10.37], [3.6, 6.59, 6.97], [6.51, 10.06, 3.72], [6.93, 0.3, 1.32], [5.79, 5.26, 5.22], [2.44, 7.54, 1.36], [3.36, 10.7, 7.95], [6.91, 7.68, 6.19], [0.31, 0.22, 7.89], [8.1, 6.61, 2.07], [1.68, 3.02, 4.11], [8.49, 8.43, 4.24], [8.58, 5.9, 5.11], [0.13, 3.49, 0.46], [10.52, 8.33, 5.93], [4.35, 10.77, 10.97], [2.46, 1.64, 1.89], [7.15, 3.92, 2.09], [10.35, 3.04, 6.79], [1.41, 7.5, 4.16]], "Ti": [[1.46, 4.87, 4.07], [0.16, 0.27, 9.89], [7.22, 5.47, 1.07], [3.18, 0.24, 9.71], [4.76, 1.15, 7.23], [7.18, 4.86, 9.25], [1.03, 9.29, 4.65], [6.11, 3.22, 5.52], [3.09, 2.69, 5.36], [4.01, 5.79, 5.36], [8.28, 10.24, 3.61], [1.73, 0.1, 6.76], [1.66, 2.41, 0.48], [3.09, 7.8, 3.03], [0.67, 2.76, 8.07], [7.33, 5.91, 6.54], [8.18, 10.38, 0.39], [9.54, 4.21, 5.42], [7.3, 2.1, 2.45], [8.77, 8.8, 6.1], [6.87, 9.64, 8.77], [9.41, 3.17, 10.64]]}}, "density": {"method": "The volume that VASP's r²SCAN+rVV10 gave after the learned potential's quench.", "known_error": "It was 4% from the measured density (root mean square) in 45 oxide glasses and dense films.", "g_per_cm3": 5.04}, "thermal_conductivity": {"method": "Calculated by the harmonic theory of Allen and Feldman, in r²SCAN+rVV10 without spin, by our plane-wave PAW DFT code. That relaxed the cell's atoms again at its volume, to 0.003 eV/Å, and found its force constants by perturbation theory, at 500 eV and Γ. They were interpolated to 4×4×4 wavevectors, with the long-ranged forces of the Born charges. A mode's diffusivity sums its couplings to the others by the heat flux, and we gave that sum's delta function a Gaussian's standard deviation of 1.1 meV, which is four spacings of the lower half of the modes. The modes have Bose–Einstein statistics, and the structure is frozen at every temperature. Anharmonicity, the long free paths of sound waves, any electrons' heat and a film's interfaces are left out.", "known_error": "It usually reads low, and it failed its check on films. For about 55 bulk oxide glasses at room temperature, it gave a median 0.8 of the measured value, and 0.65 to 1.1 for eight in ten. About a quarter of those were measured as diffusivities, which we multiplied by our own heat capacities. For 19 oxide and nitride films the median was 0.8 too, but that range was 0.5 to 1.6, and it predicted the changes between one laboratory's films no better than assuming none. In–Zn and In–Ga–Zn oxides read 0.45 to 0.75, and no oxide of Hf or Zr could be checked. Other temperatures are nearly unchecked, and the cold values can be much lower still, as Si₃N₄'s was at 100 K.", "at_300_k_w_per_m_k": 0.839, "along_x_y_and_z_at_300_k_w_per_m_k": [0.894, 0.774, 0.848], "by_temperature_w_per_m_k": {"100 K": 0.403, "150 K": 0.565, "200 K": 0.687, "250 K": 0.775, "300 K": 0.839, "400 K": 0.919, "500 K": 0.964, "600 K": 0.991}}, "dielectric_response": {"method": "Perturbation theory in r²SCAN+rVV10 by our DFT code, on a shifted 2×2×2 mesh, with the ions' part from the harmonic modes at Γ. One soft mode can dominate that part in a cell.", "known_error": "These weren't themselves checked against measurements. In 356 oxide cells both constants were a median 2% above those of a method in VASP, whose static constant erred by about 25% against measured oxides. That one was 1.6 to 1.8 times too high for five of nine films with much La or Zr, and only 0.4 to 0.6 of the four highest measured constants, those of Nb₂O₅, SrTa₂O₆, LaLuO₃ and a bismuth borate.", "electronic_dielectric_constant": 4.76, "static_dielectric_constant": 24.5, "mean_born_charges_e": {"La": 4.39, "O": -2.53, "Ti": 4.68}}, "notes_on_the_results": {"remarks": ["1 of the 6 melts showed Bragg peaks at first, and ended amorphous only when cooled again, faster."]}, "run_times": ["r²SCAN+rVV10 relaxation, perturbation theory with a field and Allen–Feldman sums in our DFT code (101 atoms): 596 s on 16 vCPUs (AMD EPYC)."]}